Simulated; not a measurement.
{"formula": "Zn4InGaO7", "space_group": "P6_3/mmc", "property": "Seebeck coefficient against doping and temperature", "of": {"carriers": "holes"}, "method": {"name": "Boltzmann equation at a constant relaxation time, on HSE06's bands with spin–orbit coupling, as our own script fitted them to its levels and r²SCAN's", "program": "The DFT code and BoltzTraP2 26.3.1", "known_error": "In our only tests with gaps over 1 eV in r²SCAN, on three oxides and TiCoSb, whose gaps reach 2.2 eV, it fell short of all 14 measured coefficients, typically by a third. Our checks add no k-points between the lines that a note describes, so a value can occasionally be off by several times what they show, above all where many bands cross near an edge, as in a supercell."}, "notes": ["Each mass is that of one parabolic band with as many holes and the same conductivity or Seebeck coefficient.", "While one sign of carrier conducts, the coefficient depends on how the relaxation time changes with energy, and not on its length. The second set of values has scattering in proportion to the density of states, which in doped crystals missed measurements by more, nearly always falling short, and sometimes had the wrong sign.", "Doping only moves the Fermi level in the static crystal's bands, which is crude at 10²¹ per cm³. Phonon drag and polarons are left out, and whether the crystal can be so doped or so heated isn't calculated.", "The remaining notes are on the crystal's structure and ground state.", "The gap of an oxide of Zn, Cd, In or tetravalent Sn in r²SCAN is often half the real one."], "caution": "Some of these results are doubtful; see the notes after them.", "values": {"net_doping_per_cm3": [1e+18, 1e+19, 1e+20, 1e+21], "seebeck_coefficient_microvolt_per_K": {"300 K": [675, 477, 283, 102], "600 K": [745, 546, 348, 152], "900 K": [785, 586, 388, 193]}, "seebeck_coefficient_with_scattering_by_density_of_states_microvolt_per_K": {"300 K": [625, 428, 241, 92], "600 K": [714, 516, 319, 126], "900 K": [747, 549, 350, 152]}, "seebeck_coefficient_by_axis_microvolt_per_K": {"a": {"300 K": [675, 477, 283, 101], "600 K": [744, 545, 347, 150], "900 K": [783, 584, 386, 190]}, "c": {"300 K": [null, null, null, null], "600 K": [null, null, null, null], "900 K": [null, null, null, null]}}, "conductivity_over_relaxation_time_1e18_per_ohm_m_s": {"300 K": [0.011, 0.11, 1.1, 11], "600 K": [0.011, 0.11, 1.1, 11], "900 K": [0.0098, 0.098, 0.97, 9.3]}, "conductivity_over_relaxation_time_by_axis_1e18_per_ohm_m_s": {"a": {"300 K": [0.016, 0.16, 1.6, 17], "600 K": [0.016, 0.16, 1.6, 16], "900 K": [0.014, 0.14, 1.4, 14]}, "c": {"300 K": [null, null, null, null], "600 K": [null, null, null, null], "900 K": [null, null, null, null]}}, "fermi_level_below_the_valence_band_top_eV": {"300 K": [-0.13, -0.07, -0.01, 0.09], "600 K": [-0.32, -0.2, -0.08, 0.07], "900 K": [-0.53, -0.35, -0.17, 0.03]}, "conductivity_mass_in_electron_masses": {"300 K": [2.6, 2.6, 2.6, 2.5], "600 K": [2.6, 2.6, 2.6, 2.7], "900 K": [2.9, 2.9, 2.9, 3.0]}, "seebeck_mass_in_electron_masses": {"300 K": [4.1, 4.1, 4.1, 3.7], "600 K": [3.5, 3.5, 3.5, 3.1], "900 K": [3.2, 3.2, 3.2, 3.0]}, "highest_power_factor_over_relaxation_time_1e10_W_per_m_K2_s": {"300 K": 13, "600 K": 25, "900 K": 35}, "doping_at_that_power_factor_per_cm3": {"300 K": 5e+20, "600 K": 8e+20, "900 K": 1e+21}, "seebeck_coefficient_at_that_power_factor_microvolt_per_K": {"300 K": 150, "600 K": 171, "900 K": 193}, "gap_of_these_bands_eV": 2.78}, "structure": {"cell": {"a": 3.279, "c": 32.833}, "sites": [["Zn", "4e", 0, 0, 0.1713], ["Zn", "4f", "1/3", "2/3", 0.0928], ["In", "2a", 0, 0, 0], ["Ga", "2c", "1/3", "2/3", 0.25], ["O", "2b", 0, 0, 0.25], ["O", "4e", 0, 0, 0.1114], ["O", "4f", "1/3", "2/3", 0.0331], ["O", "4f", "1/3", "2/3", 0.19]], "relaxed_in": "r²SCAN", "starting_structure": "a calculated one from the Materials Project"}, "ground_state": {"method": "r²SCAN", "program": "dft", "energy_above_hull_meV_per_atom": 13, "magnetic_order": "none"}, "notes_on_the_results": {"notes": ["The bands are r²SCAN's, corrected by a fit to HSE06's own levels at 35 k-points. Near the edges the fit misses a point that is left out of it by about 4 meV, on average.", "The bands have a gap of 2.78 eV, against a gap of 1.52 eV in r²SCAN with spin–orbit coupling.", "The sums count the calculated bands' states within 1.2 eV of the band edges, with BoltzTraP2's limit on the Fermi function's argument (fd._FD_XMAX) set to 60. For the second set, our script finds the mean squared velocity at each energy in bins of 0.005 meV, on up to eight randomly shifted k-meshes.", "BoltzTraP2 interpolated the bands from 189 k-points that symmetry leaves distinct, and misses further points near the edges by about 2 meV. The crystal's lattice planes lie up to 32.8 Å apart, so each k-point near a band edge was put on a line of 16 across the zone, at right angles to those planes. As a check, the sums were repeated with lines of half as many, and with a Fourier series that is smoother from one line to the next, each time with other random shifts. That changes the given tables of Seebeck coefficients and conductivities by 5% or less, with a coefficient's size taken as at least 86 μV/K and at most 500. Any that it changes by over 5%, or doesn't give, is null, as is an axis's coefficient wherever its conductivity is. So is any mass or power factor that rests on one, or itself changes by over 10%, or whose best doping isn't settled. The values along an axis are null wherever it conducts under 2% as well as the best, since the fit's errors of a few meV can exceed the bands' own dispersion along it.", "The values without an axis are for grains of all orientations side by side. It can conduct under 5% as well along c as it does at best, so the coefficient there is of little use.", "The highest power factor is sought among the dopings of 10¹⁷ to 10²¹ per cm³ that give the coefficient the carriers' own sign, and leave the Fermi level within 0.5 eV of the gap. At 900 K it is still rising at one of those limits."]}, "run_times": {"this_property": ["r²SCAN+SOC single point with band energies, 9 runs (26 atoms, 49 k-points): from 14 s (bands at 5 k-points) to 49 s (bands at 49 k-points) on 16 vCPUs, summing to 4.3 min.", "Gaussian-process model of a hybrid's correction to the bands, 3 runs: 1 to 2 s each on 4 vCPUs (AMD EPYC), summing to 5 s.", "HSE06+SOC single point with band energies, 5 runs (26 atoms, 25 k-points, bands at 6 k-points, light settings): 1.9 to 2.2 min each on 32 vCPUs (AMD EPYC), summing to 10 min.", "BoltzTraP2, band interpolation and Boltzmann transport, 3 runs (26 atoms, 28 bands): from 45 s (105 irreducible k-points) to 2.9 min (189 irreducible k-points) on 4 vCPUs (AMD EPYC), summing to 6.5 min.", "Together these used 7.0 vCPU-hours."]}}